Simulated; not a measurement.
{"material": "amorphous Ta₀.₈Si₀.₂O₂.₄ on 4H-SiC", "family": "amorphous insulators on GaN and silicon carbide", "design": {"channel": "4H-SiC", "host": "Ta", "guest": "Si", "share": 0.2, "nitrogen": 0}, "what": "one periodic stack of amorphous Ta₀.₈Si₀.₂O₂.₄ and 4H-SiC(0001), with two interfaces", "formula": "Ta24C120H24O84Si126", "method": "Quenched from the melt with the learned potential PET-MAD, and partly relaxed in r²SCAN with the channel's inner planes held. The barriers use this stack's line-up, HSE06 edges for the channel, and dielectric-dependent PBE0 edges for the vibrating glass. The channel is two mirrored halves, whose backs are capped with hydrogen and face each other across a gap.", "check_against_measurements": {"summary": "Barriers for holes were compared with 18 photoemission values from three groups, mostly of simple oxides on GaN. A change of insulator within one group's values was 0.63 eV off, against 1.03 eV for predicting no change, but among the metal oxides alone it was hardly better than predicting no change. Barriers for electrons failed the same check (1.6 eV off, no better than no change), and oxynitrides, the interface's own dipole and the other properties are unchecked.", "properties": {"barrier for holes": {"bar": "missed, with an error in a change of 0.63 eV, where 0.5 was allowed and predicting no change gives 1.03", "least_change_taken_as_resolved": "0.65 eV"}}, "failed": {"barrier for electrons": "an error in a change of 1.63 eV, against a bar of 0.50 and 1.60 for predicting no change"}}, "known_limit": "Against 12 measured cases on GaN and SiC, ten of this method's conduction edges were within about 0.8 eV, as often high as low. MgO's was about 3 eV too low, and that of an oxide of Al and Ti 1.5 eV too high. So a change in the barrier for electrons between insulators was no better than predicting none.", "caveats": ["By our own rule, a cell is partly crystallised if its cations' strongest Bragg peak is over half a perfect crystal's. Glassy ones have 0.15 to 0.4 of it, and some lie between.", "The hybrid's gaps of these glasses can miss those of real films by about 2 eV either way. Silica's is 9.9 eV against a measured 8.9 (Afanas'ev and Stesmans, 2000), and MgO's barriers on GaN are 2.3 eV for holes and 0.1 for electrons, against a measured 1.2 and 2.8 (Supardan and colleagues, 2019)."], "quench_ps": 13.8, "partly_crystallised": false, "strongest_bragg_peak_of_the_cations": 0.28, "barriers_ev": {"electrons": 1.052, "holes": 1.866}, "r2scan_gap_at_one_k_point_ev": 2.325, "largest_force_left_ev_angstrom": 0.074, "structure_from_learned_potential": {"lattice_angstrom": [[9.228, 5.328, 0.0], [-9.228, 5.328, 0.0], [0.0, 0.0, 47.138]], "sites_fractional": [["Si", 0.0016, 0.5003, 0.5808], ["Si", 0.167, 0.8298, 0.5804], ["Si", 0.9983, 0.0004, 0.5793], ["Si", 0.165, 0.3306, 0.5807], ["Si", 0.3303, 0.6659, 0.5808], ["Si", 0.3272, 0.1601, 0.581], ["Si", 0.5031, 0.5017, 0.583], ["Si", 0.6616, 0.8339, 0.5789], ["Si", 0.493, 0.9982, 0.5825], ["Si", 0.6599, 0.3335, 0.5852], ["Si", 0.835, 0.6705, 0.5794], ["Si", 0.8348, 0.1667, 0.5819], ["C", 0.165, 0.6646, 0.5667], ["C", 0.3308, 0.9977, 0.567], ["C", 0.1657, 0.1662, 0.5668], ["C", 0.3345, 0.4992, 0.5694], ["C", 0.4954, 0.8339, 0.5678], ["C", 0.4967, 0.3322, 0.5695], ["C", 0.6654, 0.6666, 0.5673], ["C", 0.8301, 0.9997, 0.567], ["C", 0.6652, 0.1677, 0.5711], ["C", 0.83, 0.4979, 0.5698], ["C", 0.0019, 0.8345, 0.5675], ["C", 0.9991, 0.3329, 0.5676], ["Si", 0.1666, 0.6664, 0.5274], ["Si", 0.3329, 0.9995, 0.5277], ["Si", 0.1668, 0.1667, 0.5274], ["Si", 0.3338, 0.4996, 0.5285], ["Si", 0.4987, 0.8338, 0.5278], ["Si", 0.4997, 0.3333, 0.5287], ["Si", 0.666, 0.6662, 0.5276], ["Si", 0.8328, 0.0003, 0.5275], ["Si", 0.6663, 0.1673, 0.5292], ["Si", 0.832, 0.4987, 0.5286], ["Si", 0.0007, 0.8338, 0.5275], ["Si", 0.9998, 0.3332, 0.5279], ["C", 0.1667, 0.5, 0.5147], ["C", 0.3333, 0.8333, 0.5147], ["C", 0.1667, 1.0, 0.5147], ["C", 0.3333, 0.3333, 0.5147], ["C", 0.5, 0.6667, 0.5147], ["C", 0.5, 0.1667, 0.5147], ["C", 0.6667, 0.5, 0.5147], ["C", 0.8333, 0.8333, 0.5147], ["C", 0.6667, 1.0, 0.5147], ["C", 0.8333, 0.3333, 0.5147], ["C", 0.0, 0.6667, 0.5147], ["C", 0.0, 0.1667, 0.5147], ["Si", 0.1667, 0.5, 0.4745], ["Si", 0.3333, 0.8333, 0.4745], ["Si", 0.1667, 1.0, 0.4745], ["Si", 0.3333, 0.3333, 0.4745], ["Si", 0.5, 0.6667, 0.4745], ["Si", 0.5, 0.1667, 0.4745], ["Si", 0.6667, 0.5, 0.4745], ["Si", 0.8333, 0.8333, 0.4745], ["Si", 0.6667, 1.0, 0.4745], ["Si", 0.8333, 0.3333, 0.4745], ["Si", 0.0, 0.6667, 0.4745], ["Si", 0.0, 0.1667, 0.4745], ["C", 0.1667, 0.6667, 0.4611], ["C", 0.3333, 0.0, 0.4611], ["C", 0.1667, 0.1667, 0.4611], ["C", 0.3333, 0.5, 0.4611], ["C", 0.5, 0.8333, 0.4611], ["C", 0.5, 0.3333, 0.4611], ["C", 0.6667, 0.6667, 0.4611], ["C", 0.8333, 0.0, 0.4611], ["C", 0.6667, 0.1667, 0.4611], ["C", 0.8333, 0.5, 0.4611], ["C", 0.0, 0.8333, 0.4611], ["C", 0.0, 0.3333, 0.4611], ["Si", 0.1667, 0.6667, 0.4211], ["Si", 0.3333, 0.0, 0.4211], ["Si", 0.1667, 0.1667, 0.4211], ["Si", 0.3333, 0.5, 0.4211], ["Si", 0.5, 0.8333, 0.4211], ["Si", 0.5, 0.3333, 0.4211], ["Si", 0.6667, 0.6667, 0.4211], ["Si", 0.8333, 0.0, 0.4211], ["Si", 0.6667, 0.1667, 0.4211], ["Si", 0.8333, 0.5, 0.4211], ["Si", 0.0, 0.8333, 0.4211], ["Si", 0.0, 0.3333, 0.4211], ["C", 1.0, 0.5, 0.4079], ["C", 0.1667, 0.8333, 0.4079], ["C", 0.0, 0.0, 0.4079], ["C", 0.1667, 0.3333, 0.4079], ["C", 0.3333, 0.6667, 0.4079], ["C", 0.3333, 0.1667, 0.4079], ["C", 0.5, 0.5, 0.4079], ["C", 0.6667, 0.8333, 0.4079], ["C", 0.5, 1.0, 0.4079], ["C", 0.6667, 0.3333, 0.4079], ["C", 0.8333, 0.6667, 0.4079], ["C", 0.8333, 0.1667, 0.4079], ["Si", 1.0, 0.5, 0.3677], ["Si", 0.1667, 0.8333, 0.3677], ["Si", 0.0, 0.0, 0.3677], ["Si", 0.1667, 0.3333, 0.3677], ["Si", 0.3333, 0.6667, 0.3677], ["Si", 0.3333, 0.1667, 0.3677], ["Si", 0.5, 0.5, 0.3677], ["Si", 0.6667, 0.8333, 0.3677], ["Si", 0.5, 1.0, 0.3677], ["Si", 0.6667, 0.3333, 0.3677], ["Si", 0.8333, 0.6667, 0.3677], ["Si", 0.8333, 0.1667, 0.3677], ["C", 0.1667, 0.6667, 0.3543], ["C", 0.3333, 0.0, 0.3543], ["C", 0.1667, 0.1667, 0.3543], ["C", 0.3333, 0.5, 0.3543], ["C", 0.5, 0.8333, 0.3543], ["C", 0.5, 0.3333, 0.3543], ["C", 0.6667, 0.6667, 0.3543], ["C", 0.8333, 0.0, 0.3543], ["C", 0.6667, 0.1667, 0.3543], ["C", 0.8333, 0.5, 0.3543], ["C", 0.0, 0.8333, 0.3543], ["C", 0.0, 0.3333, 0.3543], ["H", 0.1667, 0.6667, 0.3316], ["H", 0.3333, 0.0, 0.3316], ["H", 0.1667, 0.1667, 0.3316], ["H", 0.3333, 0.5, 0.3316], ["H", 0.5, 0.8333, 0.3316], ["H", 0.5, 0.3333, 0.3316], ["H", 0.6667, 0.6667, 0.3316], ["H", 0.8333, 0.0, 0.3316], ["H", 0.6667, 0.1667, 0.3316], ["H", 0.8333, 0.5, 0.3316], ["H", 0.0, 0.8333, 0.3316], ["H", 0.0, 0.3333, 0.3316], ["Si", 0.0004, 0.5037, 0.0006], ["Si", 0.1748, 0.8449, 0.9981], ["Si", 0.9985, 0.0023, 0.9981], ["Si", 0.1691, 0.3392, 0.9984], ["Si", 0.3355, 0.6707, 0.0072], ["Si", 0.335, 0.1697, 0.999], ["Si", 0.5018, 0.5031, 0.9995], ["Si", 0.671, 0.8353, 0.9994], ["Si", 0.5021, 0.0104, 0.0004], ["Si", 0.6669, 0.3358, 0.0003], ["Si", 0.8325, 0.6685, 0.9998], ["Si", 0.8313, 0.1724, 0.9998], ["C", 0.1681, 0.6721, 0.0124], ["C", 0.335, 0.0054, 0.0143], ["C", 0.1664, 0.17, 0.0115], ["C", 0.3351, 0.5031, 0.0138], ["C", 0.5031, 0.8388, 0.0122], ["C", 0.5003, 0.3366, 0.0129], ["C", 0.6665, 0.6682, 0.0136], ["C", 0.8341, 0.0046, 0.0127], ["C", 0.6675, 0.1713, 0.0146], ["C", 0.8345, 0.5035, 0.0136], ["C", 0.0023, 0.8367, 0.012], ["C", 0.0029, 0.3379, 0.0129], ["Si", 0.1662, 0.6677, 0.0538], ["Si", 0.3334, 0.0016, 0.0535], ["Si", 0.166, 0.1666, 0.0524], ["Si", 0.3335, 0.4997, 0.0541], ["Si", 0.5014, 0.8349, 0.0538], ["Si", 0.5002, 0.3336, 0.0531], ["Si", 0.667, 0.6666, 0.0533], ["Si", 0.834, 0.0009, 0.0529], ["Si", 0.6667, 0.1677, 0.0538], ["Si", 0.833, 0.5003, 0.0534], ["Si", 0.0007, 0.8346, 0.0526], ["Si", 0.0002, 0.3334, 0.0531], ["C", 0.1667, 0.5, 0.0667], ["C", 0.3333, 0.8333, 0.0667], ["C", 0.1667, 1.0, 0.0667], ["C", 0.3333, 0.3333, 0.0667], ["C", 0.5, 0.6667, 0.0667], ["C", 0.5, 0.1667, 0.0667], ["C", 0.6667, 0.5, 0.0667], ["C", 0.8333, 0.8333, 0.0667], ["C", 0.6667, 1.0, 0.0667], ["C", 0.8333, 0.3333, 0.0667], ["C", 0.0, 0.6667, 0.0667], ["C", 0.0, 0.1667, 0.0667], ["Si", 0.1667, 0.5, 0.1068], ["Si", 0.3333, 0.8333, 0.1068], ["Si", 0.1667, 1.0, 0.1068], ["Si", 0.3333, 0.3333, 0.1068], ["Si", 0.5, 0.6667, 0.1068], ["Si", 0.5, 0.1667, 0.1068], ["Si", 0.6667, 0.5, 0.1068], ["Si", 0.8333, 0.8333, 0.1068], ["Si", 0.6667, 1.0, 0.1068], ["Si", 0.8333, 0.3333, 0.1068], ["Si", 0.0, 0.6667, 0.1068], ["Si", 0.0, 0.1667, 0.1068], ["C", 0.1667, 0.6667, 0.1202], ["C", 0.3333, 0.0, 0.1202], ["C", 0.1667, 0.1667, 0.1202], ["C", 0.3333, 0.5, 0.1202], ["C", 0.5, 0.8333, 0.1202], ["C", 0.5, 0.3333, 0.1202], ["C", 0.6667, 0.6667, 0.1202], ["C", 0.8333, 0.0, 0.1202], ["C", 0.6667, 0.1667, 0.1202], ["C", 0.8333, 0.5, 0.1202], ["C", 0.0, 0.8333, 0.1202], ["C", 0.0, 0.3333, 0.1202], ["Si", 0.1667, 0.6667, 0.1603], ["Si", 0.3333, 0.0, 0.1603], ["Si", 0.1667, 0.1667, 0.1603], ["Si", 0.3333, 0.5, 0.1603], ["Si", 0.5, 0.8333, 0.1603], ["Si", 0.5, 0.3333, 0.1603], ["Si", 0.6667, 0.6667, 0.1603], ["Si", 0.8333, 0.0, 0.1603], ["Si", 0.6667, 0.1667, 0.1603], ["Si", 0.8333, 0.5, 0.1603], ["Si", 0.0, 0.8333, 0.1603], ["Si", 0.0, 0.3333, 0.1603], ["C", 1.0, 0.5, 0.1735], ["C", 0.1667, 0.8333, 0.1735], ["C", 0.0, 0.0, 0.1735], ["C", 0.1667, 0.3333, 0.1735], ["C", 0.3333, 0.6667, 0.1735], ["C", 0.3333, 0.1667, 0.1735], ["C", 0.5, 0.5, 0.1735], ["C", 0.6667, 0.8333, 0.1735], ["C", 0.5, 1.0, 0.1735], ["C", 0.6667, 0.3333, 0.1735], ["C", 0.8333, 0.6667, 0.1735], ["C", 0.8333, 0.1667, 0.1735], ["Si", 1.0, 0.5, 0.2137], ["Si", 0.1667, 0.8333, 0.2137], ["Si", 0.0, 0.0, 0.2137], ["Si", 0.1667, 0.3333, 0.2137], ["Si", 0.3333, 0.6667, 0.2137], ["Si", 0.3333, 0.1667, 0.2137], ["Si", 0.5, 0.5, 0.2137], ["Si", 0.6667, 0.8333, 0.2137], ["Si", 0.5, 1.0, 0.2137], ["Si", 0.6667, 0.3333, 0.2137], ["Si", 0.8333, 0.6667, 0.2137], ["Si", 0.8333, 0.1667, 0.2137], ["C", 0.1667, 0.6667, 0.227], ["C", 0.3333, 0.0, 0.227], ["C", 0.1667, 0.1667, 0.227], ["C", 0.3333, 0.5, 0.227], ["C", 0.5, 0.8333, 0.227], ["C", 0.5, 0.3333, 0.227], ["C", 0.6667, 0.6667, 0.227], ["C", 0.8333, 0.0, 0.227], ["C", 0.6667, 0.1667, 0.227], ["C", 0.8333, 0.5, 0.227], ["C", 0.0, 0.8333, 0.227], ["C", 0.0, 0.3333, 0.227], ["H", 0.1667, 0.6667, 0.2497], ["H", 0.3333, 0.0, 0.2497], ["H", 0.1667, 0.1667, 0.2497], ["H", 0.3333, 0.5, 0.2497], ["H", 0.5, 0.8333, 0.2497], ["H", 0.5, 0.3333, 0.2497], ["H", 0.6667, 0.6667, 0.2497], ["H", 0.8333, 0.0, 0.2497], ["H", 0.6667, 0.1667, 0.2497], ["H", 0.8333, 0.5, 0.2497], ["H", 0.0, 0.8333, 0.2497], ["H", 0.0, 0.3333, 0.2497], ["O", 0.0358, 0.2129, 0.7555], ["Ta", 0.017, 0.249, 0.8894], ["Ta", 0.1694, 0.6261, 0.6427], ["O", 0.9825, 0.6416, 0.8708], ["Ta", 0.8546, 0.5811, 0.6894], ["O", 0.878, 0.6409, 0.7752], ["O", 0.6806, 0.3425, 0.9658], ["O", 0.4014, 0.4048, 0.6677], ["O", 0.3087, 0.9001, 0.7193], ["O", 0.749, 0.711, 0.8617], ["O", 0.8157, 0.4457, 0.9109], ["O", 0.5258, 0.8238, 0.7363], ["O", 0.1291, 0.3129, 0.8529], ["O", 0.824, 0.195, 0.9662], ["O", 0.3145, 0.1357, 0.6151], ["O", 0.755, 0.1822, 0.7367], ["O", 0.174, 0.8192, 0.6151], ["O", 0.9259, 0.7718, 0.6992], ["Ta", 0.3444, 0.4396, 0.9341], ["O", 0.1667, 0.5131, 0.7552], ["O", 0.9797, 0.9856, 0.9631], ["O", 0.4956, 0.3718, 0.8099], ["O", 0.1957, 0.4912, 0.6632], ["Ta", 0.835, 0.8243, 0.9413], ["Ta", 0.706, 0.7129, 0.6359], ["O", 0.6952, 0.5691, 0.6638], ["O", 0.2159, 0.5624, 0.8805], ["Ta", 0.5634, 0.7292, 0.7681], ["Ta", 0.0917, 0.836, 0.8854], ["O", 0.6386, 0.3394, 0.6204], ["O", 0.1308, 0.9503, 0.6579], ["Si", 0.0224, 0.9898, 0.829], ["O", 0.2606, 0.4172, 0.7931], ["O", 0.6512, 0.6557, 0.7939], ["O", 0.4331, 0.66, 0.6869], ["O", 0.541, 0.8231, 0.8695], ["Ta", 0.6757, 0.3017, 0.7299], ["O", 0.8865, 0.0093, 0.7114], ["Ta", 0.7439, 0.8668, 0.8705], ["O", 0.6604, 0.3649, 0.6883], ["Ta", 0.2211, 0.6001, 0.7901], ["O", 0.4843, 0.4983, 0.9654], ["O", 0.4575, 0.5476, 0.7508], ["O", 0.1894, 0.3018, 0.9098], ["Ta", 0.8442, 0.3636, 0.9438], ["O", 0.339, 0.1634, 0.9645], ["Ta", 0.4367, 0.8377, 0.7022], ["O", 0.9949, 0.5089, 0.9656], ["Ta", 0.8546, 0.0774, 0.7439], ["O", 0.0217, 0.512, 0.6152], ["O", 0.8125, 0.8585, 0.6609], ["Ta", 0.3774, 0.7555, 0.8933], ["O", 0.8409, 0.6955, 0.6143], ["O", 0.479, 0.1723, 0.7279], ["O", 0.2085, 0.9702, 0.9134], ["O", 0.6498, 0.8243, 0.6136], ["Si", 0.2129, 0.49, 0.851], ["O", 0.4657, 0.9934, 0.6167], ["O", 0.9005, 0.3265, 0.8677], ["O", 0.9432, 0.7888, 0.9137], ["O", 0.2028, 0.8634, 0.9645], ["Ta", 0.3621, 0.0255, 0.9394], ["O", 0.8681, 0.9771, 0.8362], ["Si", 0.4796, 0.2964, 0.8897], ["O", 0.1489, 0.7288, 0.7878], ["O", 0.249, 0.3977, 0.7119], ["O", 0.9951, 0.593, 0.6658], ["O", 0.1132, 0.9078, 0.7576], ["Ta", 0.3139, 0.9866, 0.6417], ["O", 0.8633, 0.167, 0.6164], ["O", 0.7193, 0.8268, 0.9113], ["O", 0.5033, 0.0272, 0.9668], ["Ta", 0.7005, 0.5067, 0.7965], ["O", 0.4235, 0.7341, 0.7914], ["O", 0.6826, 0.8287, 0.9655], ["O", 0.1606, 0.1402, 0.8171], ["O", 0.7589, 0.9151, 0.7672], ["O", 0.4739, 0.4189, 0.9092], ["Si", 0.0056, 0.1612, 0.6284], ["O", 0.6639, 0.3733, 0.7651], ["O", 0.3161, 0.6605, 0.6152], ["O", 0.0814, 0.9569, 0.8587], ["Si", 0.0317, 0.783, 0.7821], ["O", 0.8207, 0.6706, 0.9651], ["Ta", 0.5403, 0.3553, 0.6545], ["O", 0.0034, 0.8619, 0.808], ["O", 0.4349, 0.1567, 0.6636], ["O", 0.2947, 0.2208, 0.7547], ["O", 0.8603, 0.4889, 0.7224], ["O", 0.4729, 0.1766, 0.9118], ["Ta", 0.8284, 0.4513, 0.8689], ["O", 0.6237, 0.3545, 0.8708], ["O", 0.262, 0.8218, 0.8753], ["O", 0.1937, 0.3648, 0.9646], ["Ta", 0.9991, 0.9724, 0.6811], ["O", 0.3742, 0.6178, 0.9235], ["O", 0.9418, 0.2952, 0.9205], ["Ta", 0.324, 0.3214, 0.8294], ["O", 0.58, 0.9887, 0.6867], ["O", 0.1366, 0.5348, 0.8263], ["Si", 0.3219, 0.4868, 0.6833], ["O", 0.4131, 0.8884, 0.9213], ["O", 0.5328, 0.5201, 0.6182], ["Ta", 0.2672, 0.0442, 0.7345], ["O", 0.3715, 0.5145, 0.842], ["O", 0.1656, 0.0708, 0.7067], ["O", 0.9952, 0.0164, 0.6135], ["O", 0.1471, 0.3053, 0.6153], ["O", 0.3583, 0.2526, 0.8639], ["O", 0.0192, 0.1424, 0.6616], ["Ta", 0.2519, 0.372, 0.7529], ["O", 0.2953, 0.811, 0.6629], ["O", 0.7924, 0.4821, 0.827], ["O", 0.9124, 0.054, 0.8881]]}, "structure_after_r2scan": {"lattice_angstrom": [[9.228, 5.328, 0.0], [-9.228, 5.328, 0.0], [0.0, 0.0, 47.138]], "sites_fractional": [["Si", 0.0017, 0.4987, 0.5809], ["Si", 0.1668, 0.8278, 0.5804], ["Si", 0.9984, 0.9986, 0.5793], ["Si", 0.1643, 0.3283, 0.5809], ["Si", 0.3305, 0.6637, 0.5807], ["Si", 0.328, 0.1592, 0.5813], ["Si", 0.502, 0.4993, 0.5825], ["Si", 0.6621, 0.8322, 0.5791], ["Si", 0.4937, 0.9962, 0.5824], ["Si", 0.6603, 0.3313, 0.5847], ["Si", 0.8344, 0.6689, 0.5796], ["Si", 0.835, 0.1647, 0.5821], ["C", 0.1653, 0.6631, 0.5667], ["C", 0.3309, 0.9966, 0.5672], ["C", 0.1663, 0.1646, 0.567], ["C", 0.3336, 0.497, 0.5693], ["C", 0.4959, 0.8321, 0.5678], ["C", 0.4969, 0.3303, 0.5694], ["C", 0.6653, 0.6651, 0.5672], ["C", 0.8303, 0.998, 0.5671], ["C", 0.6656, 0.1659, 0.571], ["C", 0.8304, 0.497, 0.5699], ["C", 0.0016, 0.8328, 0.5676], ["C", 0.9988, 0.3314, 0.5677], ["Si", 0.1666, 0.6661, 0.5275], ["Si", 0.3329, 0.9992, 0.5278], ["Si", 0.167, 0.1665, 0.5276], ["Si", 0.3334, 0.499, 0.5284], ["Si", 0.4987, 0.8334, 0.5279], ["Si", 0.4995, 0.3328, 0.5287], ["Si", 0.666, 0.6659, 0.5276], ["Si", 0.8327, 1.0, 0.5276], ["Si", 0.6665, 0.1668, 0.5291], ["Si", 0.8321, 0.4986, 0.5286], ["Si", 0.0007, 0.8336, 0.5276], ["Si", 0.9997, 0.3329, 0.528], ["C", 0.1667, 0.5, 0.5147], ["C", 0.3333, 0.8333, 0.5147], ["C", 0.1667, 1.0, 0.5147], ["C", 0.3333, 0.3333, 0.5147], ["C", 0.5, 0.6667, 0.5147], ["C", 0.5, 0.1667, 0.5147], ["C", 0.6667, 0.5, 0.5147], ["C", 0.8333, 0.8333, 0.5147], ["C", 0.6667, 1.0, 0.5147], ["C", 0.8333, 0.3333, 0.5147], ["C", 0.0, 0.6667, 0.5147], ["C", 0.0, 0.1667, 0.5147], ["Si", 0.1667, 0.5, 0.4745], ["Si", 0.3333, 0.8333, 0.4745], ["Si", 0.1667, 1.0, 0.4745], ["Si", 0.3333, 0.3333, 0.4745], ["Si", 0.5, 0.6667, 0.4745], ["Si", 0.5, 0.1667, 0.4745], ["Si", 0.6667, 0.5, 0.4745], ["Si", 0.8333, 0.8333, 0.4745], ["Si", 0.6667, 1.0, 0.4745], ["Si", 0.8333, 0.3333, 0.4745], ["Si", 0.0, 0.6667, 0.4745], ["Si", 0.0, 0.1667, 0.4745], ["C", 0.1667, 0.6667, 0.4611], ["C", 0.3333, 0.0, 0.4611], ["C", 0.1667, 0.1667, 0.4611], ["C", 0.3333, 0.5, 0.4611], ["C", 0.5, 0.8333, 0.4611], ["C", 0.5, 0.3333, 0.4611], ["C", 0.6667, 0.6667, 0.4611], ["C", 0.8333, 0.0, 0.4611], ["C", 0.6667, 0.1667, 0.4611], ["C", 0.8333, 0.5, 0.4611], ["C", 0.0, 0.8333, 0.4611], ["C", 0.0, 0.3333, 0.4611], ["Si", 0.1667, 0.6667, 0.4211], ["Si", 0.3333, 0.0, 0.4211], ["Si", 0.1667, 0.1667, 0.4211], ["Si", 0.3333, 0.5, 0.4211], ["Si", 0.5, 0.8333, 0.4211], ["Si", 0.5, 0.3333, 0.4211], ["Si", 0.6667, 0.6667, 0.4211], ["Si", 0.8333, 0.0, 0.4211], ["Si", 0.6667, 0.1667, 0.4211], ["Si", 0.8333, 0.5, 0.4211], ["Si", 0.0, 0.8333, 0.4211], ["Si", 0.0, 0.3333, 0.4211], ["C", 1.0, 0.5, 0.4079], ["C", 0.1667, 0.8333, 0.4079], ["C", 0.0, 0.0, 0.4079], ["C", 0.1667, 0.3333, 0.4079], ["C", 0.3333, 0.6667, 0.4079], ["C", 0.3333, 0.1667, 0.4079], ["C", 0.5, 0.5, 0.4079], ["C", 0.6667, 0.8333, 0.4079], ["C", 0.5, 1.0, 0.4079], ["C", 0.6667, 0.3333, 0.4079], ["C", 0.8333, 0.6667, 0.4079], ["C", 0.8333, 0.1667, 0.4079], ["Si", 1.0, 0.5, 0.3677], ["Si", 0.1667, 0.8333, 0.3677], ["Si", 0.0, 0.0, 0.3677], ["Si", 0.1667, 0.3333, 0.3677], ["Si", 0.3333, 0.6667, 0.3677], ["Si", 0.3333, 0.1667, 0.3677], ["Si", 0.5, 0.5, 0.3677], ["Si", 0.6667, 0.8333, 0.3677], ["Si", 0.5, 1.0, 0.3677], ["Si", 0.6667, 0.3333, 0.3677], ["Si", 0.8333, 0.6667, 0.3677], ["Si", 0.8333, 0.1667, 0.3677], ["C", 0.1667, 0.6667, 0.3543], ["C", 0.3333, 0.0, 0.3543], ["C", 0.1667, 0.1667, 0.3543], ["C", 0.3333, 0.5, 0.3543], ["C", 0.5, 0.8333, 0.3543], ["C", 0.5, 0.3333, 0.3543], ["C", 0.6667, 0.6667, 0.3543], ["C", 0.8333, 0.0, 0.3543], ["C", 0.6667, 0.1667, 0.3543], ["C", 0.8333, 0.5, 0.3543], ["C", 0.0, 0.8333, 0.3543], ["C", 0.0, 0.3333, 0.3543], ["H", 0.1667, 0.6667, 0.3316], ["H", 0.3333, 0.0, 0.3316], ["H", 0.1667, 0.1667, 0.3316], ["H", 0.3333, 0.5, 0.3316], ["H", 0.5, 0.8333, 0.3316], ["H", 0.5, 0.3333, 0.3316], ["H", 0.6667, 0.6667, 0.3316], ["H", 0.8333, 0.0, 0.3316], ["H", 0.6667, 0.1667, 0.3316], ["H", 0.8333, 0.5, 0.3316], ["H", 0.0, 0.8333, 0.3316], ["H", 0.0, 0.3333, 0.3316], ["Si", 0.0001, 0.5008, 0.0006], ["Si", 0.1747, 0.8418, 0.9986], ["Si", 0.9985, 1.0, 0.9983], ["Si", 0.1686, 0.3364, 0.9989], ["Si", 0.3353, 0.6684, 0.0068], ["Si", 0.3352, 0.167, 0.9989], ["Si", 0.5015, 0.5008, 0.9997], ["Si", 0.6707, 0.8333, 0.9996], ["Si", 0.5027, 0.0077, 0.0008], ["Si", 0.6672, 0.3337, 0.0004], ["Si", 0.8325, 0.6667, 0.0001], ["Si", 0.8316, 0.1697, 0.0004], ["C", 0.1676, 0.6694, 0.0125], ["C", 0.3353, 0.0034, 0.0144], ["C", 0.1667, 0.1676, 0.0116], ["C", 0.3349, 0.5014, 0.0138], ["C", 0.503, 0.8365, 0.0124], ["C", 0.5004, 0.3344, 0.0129], ["C", 0.6664, 0.6662, 0.0137], ["C", 0.8343, 0.0027, 0.0129], ["C", 0.6677, 0.1693, 0.0148], ["C", 0.8347, 0.502, 0.0135], ["C", 0.0025, 0.8347, 0.0121], ["C", 0.0029, 0.3357, 0.0132], ["Si", 0.1661, 0.6671, 0.0538], ["Si", 0.3334, 0.0013, 0.0535], ["Si", 0.1659, 0.166, 0.0524], ["Si", 0.3335, 0.4996, 0.0541], ["Si", 0.5011, 0.8342, 0.0538], ["Si", 0.5003, 0.3331, 0.053], ["Si", 0.6668, 0.6662, 0.0533], ["Si", 0.834, 0.0005, 0.0529], ["Si", 0.6665, 0.1674, 0.0538], ["Si", 0.833, 0.5, 0.0533], ["Si", 0.0008, 0.8342, 0.0526], ["Si", 0.0002, 0.3331, 0.0531], ["C", 0.1667, 0.5, 0.0667], ["C", 0.3333, 0.8333, 0.0667], ["C", 0.1667, 1.0, 0.0667], ["C", 0.3333, 0.3333, 0.0667], ["C", 0.5, 0.6667, 0.0667], ["C", 0.5, 0.1667, 0.0667], ["C", 0.6667, 0.5, 0.0667], ["C", 0.8333, 0.8333, 0.0667], ["C", 0.6667, 1.0, 0.0667], ["C", 0.8333, 0.3333, 0.0667], ["C", 0.0, 0.6667, 0.0667], ["C", 0.0, 0.1667, 0.0667], ["Si", 0.1667, 0.5, 0.1068], ["Si", 0.3333, 0.8333, 0.1068], ["Si", 0.1667, 1.0, 0.1068], ["Si", 0.3333, 0.3333, 0.1068], ["Si", 0.5, 0.6667, 0.1068], ["Si", 0.5, 0.1667, 0.1068], ["Si", 0.6667, 0.5, 0.1068], ["Si", 0.8333, 0.8333, 0.1068], ["Si", 0.6667, 1.0, 0.1068], ["Si", 0.8333, 0.3333, 0.1068], ["Si", 0.0, 0.6667, 0.1068], ["Si", 0.0, 0.1667, 0.1068], ["C", 0.1667, 0.6667, 0.1202], ["C", 0.3333, 0.0, 0.1202], ["C", 0.1667, 0.1667, 0.1202], ["C", 0.3333, 0.5, 0.1202], ["C", 0.5, 0.8333, 0.1202], ["C", 0.5, 0.3333, 0.1202], ["C", 0.6667, 0.6667, 0.1202], ["C", 0.8333, 0.0, 0.1202], ["C", 0.6667, 0.1667, 0.1202], ["C", 0.8333, 0.5, 0.1202], ["C", 0.0, 0.8333, 0.1202], ["C", 0.0, 0.3333, 0.1202], ["Si", 0.1667, 0.6667, 0.1603], ["Si", 0.3333, 0.0, 0.1603], ["Si", 0.1667, 0.1667, 0.1603], ["Si", 0.3333, 0.5, 0.1603], ["Si", 0.5, 0.8333, 0.1603], ["Si", 0.5, 0.3333, 0.1603], ["Si", 0.6667, 0.6667, 0.1603], ["Si", 0.8333, 0.0, 0.1603], ["Si", 0.6667, 0.1667, 0.1603], ["Si", 0.8333, 0.5, 0.1603], ["Si", 0.0, 0.8333, 0.1603], ["Si", 0.0, 0.3333, 0.1603], ["C", 1.0, 0.5, 0.1735], ["C", 0.1667, 0.8333, 0.1735], ["C", 0.0, 0.0, 0.1735], ["C", 0.1667, 0.3333, 0.1735], ["C", 0.3333, 0.6667, 0.1735], ["C", 0.3333, 0.1667, 0.1735], ["C", 0.5, 0.5, 0.1735], ["C", 0.6667, 0.8333, 0.1735], ["C", 0.5, 1.0, 0.1735], ["C", 0.6667, 0.3333, 0.1735], ["C", 0.8333, 0.6667, 0.1735], ["C", 0.8333, 0.1667, 0.1735], ["Si", 1.0, 0.5, 0.2137], ["Si", 0.1667, 0.8333, 0.2137], ["Si", 0.0, 0.0, 0.2137], ["Si", 0.1667, 0.3333, 0.2137], ["Si", 0.3333, 0.6667, 0.2137], ["Si", 0.3333, 0.1667, 0.2137], ["Si", 0.5, 0.5, 0.2137], ["Si", 0.6667, 0.8333, 0.2137], ["Si", 0.5, 1.0, 0.2137], ["Si", 0.6667, 0.3333, 0.2137], ["Si", 0.8333, 0.6667, 0.2137], ["Si", 0.8333, 0.1667, 0.2137], ["C", 0.1667, 0.6667, 0.227], ["C", 0.3333, 0.0, 0.227], ["C", 0.1667, 0.1667, 0.227], ["C", 0.3333, 0.5, 0.227], ["C", 0.5, 0.8333, 0.227], ["C", 0.5, 0.3333, 0.227], ["C", 0.6667, 0.6667, 0.227], ["C", 0.8333, 0.0, 0.227], ["C", 0.6667, 0.1667, 0.227], ["C", 0.8333, 0.5, 0.227], ["C", 0.0, 0.8333, 0.227], ["C", 0.0, 0.3333, 0.227], ["H", 0.1667, 0.6667, 0.2497], ["H", 0.3333, 0.0, 0.2497], ["H", 0.1667, 0.1667, 0.2497], ["H", 0.3333, 0.5, 0.2497], ["H", 0.5, 0.8333, 0.2497], ["H", 0.5, 0.3333, 0.2497], ["H", 0.6667, 0.6667, 0.2497], ["H", 0.8333, 0.0, 0.2497], ["H", 0.6667, 0.1667, 0.2497], ["H", 0.8333, 0.5, 0.2497], ["H", 0.0, 0.8333, 0.2497], ["H", 0.0, 0.3333, 0.2497], ["O", 0.0402, 0.2006, 0.7556], ["Ta", 0.0142, 0.2374, 0.8895], ["Ta", 0.1706, 0.6196, 0.6426], ["O", 0.9813, 0.6328, 0.8709], ["Ta", 0.8527, 0.5697, 0.6887], ["O", 0.8805, 0.6295, 0.775], ["O", 0.6817, 0.3383, 0.9659], ["O", 0.3987, 0.3915, 0.6669], ["O", 0.3121, 0.8865, 0.7189], ["O", 0.7444, 0.6934, 0.863], ["O", 0.8199, 0.4395, 0.9109], ["O", 0.522, 0.8047, 0.7355], ["O", 0.1294, 0.2986, 0.8531], ["O", 0.8258, 0.19, 0.9667], ["O", 0.3206, 0.1374, 0.6158], ["O", 0.758, 0.1718, 0.7372], ["O", 0.1745, 0.8158, 0.6151], ["O", 0.921, 0.7605, 0.6985], ["Ta", 0.3417, 0.4293, 0.9348], ["O", 0.1685, 0.4975, 0.7554], ["O", 0.9799, 0.9821, 0.9633], ["O", 0.4986, 0.3565, 0.8103], ["O", 0.1966, 0.4836, 0.6631], ["Ta", 0.8345, 0.8206, 0.9418], ["Ta", 0.6984, 0.7032, 0.6358], ["O", 0.6921, 0.5572, 0.6632], ["O", 0.218, 0.5486, 0.8807], ["Ta", 0.566, 0.7158, 0.7675], ["Ta", 0.0911, 0.8265, 0.8861], ["O", 0.6398, 0.3333, 0.6201], ["O", 0.1318, 0.9448, 0.6575], ["Si", 0.0234, 0.9745, 0.8292], ["O", 0.266, 0.4029, 0.7928], ["O", 0.6529, 0.6426, 0.7938], ["O", 0.4396, 0.651, 0.6851], ["O", 0.5397, 0.8119, 0.8694], ["Ta", 0.6772, 0.289, 0.7294], ["O", 0.8881, 0.0002, 0.7111], ["Ta", 0.7415, 0.8515, 0.8706], ["O", 0.6605, 0.3542, 0.6878], ["Ta", 0.2255, 0.5868, 0.7901], ["O", 0.4834, 0.4936, 0.9656], ["O", 0.4626, 0.5321, 0.7507], ["O", 0.184, 0.2906, 0.9106], ["Ta", 0.8431, 0.3549, 0.9441], ["O", 0.3393, 0.1585, 0.9644], ["Ta", 0.44, 0.8276, 0.7011], ["O", 0.9947, 0.5013, 0.9655], ["Ta", 0.8579, 0.0672, 0.744], ["O", 0.0221, 0.5085, 0.6153], ["O", 0.8085, 0.8473, 0.661], ["Ta", 0.378, 0.7442, 0.8939], ["O", 0.8372, 0.6918, 0.6145], ["O", 0.4804, 0.1592, 0.7278], ["O", 0.2102, 0.9618, 0.9137], ["O", 0.6508, 0.8214, 0.6138], ["Si", 0.2159, 0.4755, 0.8513], ["O", 0.4674, 0.9895, 0.6166], ["O", 0.9012, 0.3185, 0.8675], ["O", 0.9435, 0.7837, 0.9141], ["O", 0.2044, 0.8582, 0.965], ["Ta", 0.3627, 0.0168, 0.94], ["O", 0.8676, 0.9587, 0.8361], ["Si", 0.4791, 0.286, 0.89], ["O", 0.1512, 0.7134, 0.788], ["O", 0.2557, 0.3913, 0.7115], ["O", 0.9994, 0.5858, 0.6664], ["O", 0.119, 0.8953, 0.7582], ["Ta", 0.3155, 0.9817, 0.6414], ["O", 0.8625, 0.1633, 0.6167], ["O", 0.7158, 0.8161, 0.9114], ["O", 0.5057, 0.0227, 0.9671], ["Ta", 0.7019, 0.4934, 0.796], ["O", 0.4284, 0.721, 0.7914], ["O", 0.6834, 0.8267, 0.9657], ["O", 0.1604, 0.1251, 0.8171], ["O", 0.7588, 0.9033, 0.7667], ["O", 0.4692, 0.4062, 0.9095], ["Si", 0.0047, 0.1571, 0.6285], ["O", 0.6661, 0.3591, 0.765], ["O", 0.3181, 0.6567, 0.6153], ["O", 0.0831, 0.9478, 0.8594], ["Si", 0.0353, 0.769, 0.7823], ["O", 0.8209, 0.6677, 0.9653], ["Ta", 0.5391, 0.3437, 0.6539], ["O", 0.0095, 0.846, 0.809], ["O", 0.4381, 0.1456, 0.6645], ["O", 0.2979, 0.2079, 0.7541], ["O", 0.8568, 0.4792, 0.7221], ["O", 0.4752, 0.1674, 0.9121], ["Ta", 0.8286, 0.4429, 0.8691], ["O", 0.6241, 0.3477, 0.8712], ["O", 0.2593, 0.8072, 0.8765], ["O", 0.1915, 0.3591, 0.965], ["Ta", 0.9957, 0.961, 0.6807], ["O", 0.37, 0.6072, 0.9245], ["O", 0.931, 0.2777, 0.92], ["Ta", 0.3257, 0.3058, 0.8292], ["O", 0.5856, 0.9827, 0.6875], ["O", 0.1427, 0.5218, 0.8263], ["Si", 0.3242, 0.4779, 0.6824], ["O", 0.4121, 0.8777, 0.9219], ["O", 0.5294, 0.515, 0.6178], ["Ta", 0.2688, 0.0303, 0.7343], ["O", 0.3738, 0.4977, 0.8424], ["O", 0.1615, 0.0517, 0.707], ["O", 0.9965, 0.0138, 0.6137], ["O", 0.1458, 0.3018, 0.6155], ["O", 0.3579, 0.2365, 0.8641], ["O", 0.0165, 0.1337, 0.6617], ["Ta", 0.2548, 0.3588, 0.7525], ["O", 0.2993, 0.8056, 0.6626], ["O", 0.7931, 0.4704, 0.8267], ["O", 0.9098, 0.0421, 0.8879]]}, "definitions": "The barrier for holes is the channel's valence edge less the insulator's, and that for electrons is the insulator's conduction edge less the channel's. By our own rule, the glass's valence edge passes over one filled level for every 20 anions, which in oxides usually puts it 0.2 to 0.7 eV under the highest, and with nitrogen can put it further. Its conduction edge passes over up to as many empty levels that are spread over fewer than ten atoms.", "run_times": ["r²SCAN and HSE06 on the channel's crystal (8 atoms): 8 s on 16 vCPUs (Intel Xeon).", "melt, quench and vibrations of the glass with PET-MAD, 6 runs (102 atoms): 1,055 to 2,287 s each on 4 vCPUs (AMD EPYC, Intel Xeon).", "r²SCAN relaxation of the glass in the DFT code, 6 runs (102 atoms): 179 to 364 s each on 16 vCPUs (AMD EPYC, Intel Xeon).", "levels of the glass in the DFT code, once with HSE06 and twice with dielectric-dependent PBE0, 6 runs (102 atoms): 189 to 661 s each on 16 vCPUs (AMD EPYC, Intel Xeon).", "melt and quench of the insulator on the channel with PET-MAD, 10 runs (282 atoms): 726 to 1,433 s each on 16 vCPUs (AMD EPYC, Intel Xeon).", "r²SCAN relaxation of the stack in the DFT code, 10 runs (378 atoms): 248 to 568 s each on 16 vCPUs (AMD EPYC, Intel Xeon)."]}